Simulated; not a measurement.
{"formula": "Nb2PS10", "space_group": "P2_12_12", "property": "band gap", "method": {"name": "HSE06, without phonons or spin–orbit coupling, but for the values that name the coupling", "program": "dft", "known_error": "In our tests on 150 semiconductors to which it gave 1 to 4 eV, HSE06 missed the measured gap by 0.3 eV on average, and was up to about 1 eV too narrow in ionic ones."}, "notes": ["HSE06's band edges were sought on its k-mesh, at points where the ground state's bands lie at or near their edges, and where its own levels pointed to a narrower gap. So a place that symmetry doesn't fix is usually taken from those bands, and is only rough.", "Coordinates of k are in the reciprocal axes of the conventional cell."], "values": {"band_gap_eV": 2.36, "gap_type": "indirect", "valence_top_at": "near k = (0.44, 0, 0)", "conduction_bottom_at": "Γ", "least_direct_gap_eV": 2.43, "least_direct_gap_at": "Γ", "band_gap_with_spin_orbit_eV": 2.36}, "structure": {"cell": {"a": 12.991, "b": 13.84, "c": 7.195}, "sites": [["Nb", "4c", 0.0827, 0.2457, 0.4394], ["Nb", "4c", 0.2093, 0.748, 0.4314], ["P", "4c", 0.0571, 0.6539, 0.1226], ["S", "4c", 0.0601, 0.6187, 0.3997], ["S", "4c", 0.0663, 0.8128, 0.6464], ["S", "4c", 0.0655, 0.8765, 0.3901], ["S", "4c", 0.0716, 0.5327, 0.9455], ["S", "4c", 0.0736, 0.2718, 0.0804], ["S", "4c", 0.1508, 0.357, 0.6815], ["S", "4c", 0.1704, 0.1074, 0.5959], ["S", "4c", 0.1902, 0.7238, 0.0713], ["S", "4c", 0.2001, 0.3869, 0.4196], ["S", "4c", 0.2211, 0.1325, 0.3328]], "relaxed_in": "r²SCAN+rVV10", "starting_structure": "a measured one from the Crystallography Open Database"}, "ground_state": {"method": "r²SCAN+rVV10", "program": "dft", "energy_above_hull_meV_per_atom": 0, "band_gap_eV": 1.65, "magnetic_order": "none"}, "notes_on_the_results": {"notes": ["At their nearest, the two edges' k-points lie 0.21 Å⁻¹ apart.", "Spin–orbit coupling doesn't change the gap in r²SCAN on this structure, and so is taken not to change HSE06's."]}, "run_times": {"this_property": ["HSE06 single point with band energies (52 atoms, 4 k-points, bands at 3 k-points): 5.1 min on 32 vCPUs (AMD EPYC).", "r²SCAN single point (52 atoms, 8 k-points): 90 s on 4 vCPUs (Intel Xeon).", "r²SCAN single point (52 atoms, 32 k-points): 67 s on 16 vCPUs (AMD EPYC).", "r²SCAN single point with band energies, 5 runs (52 atoms, 8 k-points): from 66 s (bands at 8 k-points) to 4.8 min (bands at 36 k-points) on 16 vCPUs, summing to 12 min.", "r²SCAN+SOC single point with band energies (52 atoms, 8 k-points, with a search for the band edges): 3.8 h on 16 vCPUs (AMD EPYC).", "Together these used 67 vCPU-hours.", "Of these, the runs added for a study of the band edges with spin–orbit coupling used 65 vCPU-hours."]}}